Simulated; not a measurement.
{"property": "core-level binding energies and their shifts (XPS)", "surface": "Ge(100)-(2×1), with one SH and one H on each dimer, and every SH on the same side of the row", "species": "The face's own top atoms, with nothing added.", "structure_from": "r²SCAN+rVV10 in our DFT code relaxed it.", "series": ["Core levels of Ge(100), changing how the surface is ended"], "slab": "The slab was cut from the bulk crystal, with 7 atomic layers and an H-capped back. The lowest 2 layers and their H are held. The best arrangements from annealing with the learned potential PET-MAD-S were at most 0.01 eV lower in DFT. Here its cell has 56 Ge, 24 H and 4 S in all, on 1.28 nm².", "definition": "A binding energy is the energy that takes one electron out of that atom's core shell, with the other electrons relaxed and the nuclei held, as in the main line of an X-ray photoelectron spectrum (XPS). It counts from the clean face's vacuum level, with the substrate's own lines held where they are on the clean face, as spectra are aligned in practice. A measured spectrum counts from the sample's Fermi level, and so lies several eV lower, so it's the distances between the lines here, the substrate's included, that compare with one. A shift is this line less the other, so that a positive one is a higher binding energy. Its initial-state part is the change in the depth of the shell's Kohn–Sham level without a hole, and its final-state part is the rest, which is negative where the hole is better screened. Satellites, multiplets and vibrations are left out.", "method": "Plane-wave PAW DFT in VASP 6.6.1, in r²SCAN, HSE06 and PBEsol, all on that one structure, with a cutoff of 450 eV, real-space projectors, Gaussian smearing of 0.05 eV, a shifted 2×2 mesh, and the Coulomb kernel cut off across the vacuum. The PAW files are Ge_d, H and S_GW. Each energy is the difference of two self-consistent total energies, with and without the hole (ΔSCF). The hole is spherical and has no spin, and the rest of the core is frozen. The runs have no spin. The electron leaves the slab. Our own classical correction turns the thin slab, with a hole in every cell, into a thick solid with one hole. It treats the hole as a charge in a layered dielectric (after Komsa and Pasquarello, Phys. Rev. Lett. 110, 095505, 2013), whose permittivity is the slab's own answer to a field in r²SCAN. With a hole the bands' fillings are held, with few or no empty bands, so VASP's warnings of too few bands and of their order are expected. The energy is minimised until a step gains under 3 meV, or for at most 16 steps (twice, if those still gain over 30), in PBEsol from the ground state's orbitals, and then in each other functional from the last one's. That aims at the state which grows out of the ground state, though where the hole pulls an empty level down, electrons can drift into it. Ge's 3d shell is in the valence, so a hole in its 3p shell stands in for one in 3d. HSE06 took one point of that mesh, plus r²SCAN's change from there to the whole mesh. Charges are Bader's, from critic2, and count the hole's own. They're only a rough guide to a shift, since a hole makes its atom's basin swell, and the border between two atoms of one element moves easily. A bond here is a distance within about 0.4 Å of the sum of two covalent radii.", "scale": "The calculation gives only differences, so each functional is made to match one measured line of each element, which no shift depends on: S 2p3/2 at 170.2 eV in H2S gas (as given by Jolly, 1980); Ge 3d5/2 at 36.85 eV in GeH4 gas (our estimate from the unresolved doublet's 36.9 eV in Perry and Jolly, 1973, on a later calibration).", "known_errors": "Our lab check was on bare and ended faces of Si, Ge, diamond and SiC, small organic molecules on Si and Ge, and bare III–V faces. r²SCAN missed 31 measured shifts between two lines of one element in one sample by 0.12 eV on average, or 25% of their mean size (HSE06 by 0.12 eV and PBEsol by 0.14 eV), and by 0.6 at most, and had the right sign in 24 of the 25 of 0.2 eV or more. It missed 6 distances between lines of unlike elements by 0.17 eV on average, or 0.06% (HSE06 by 0.16 eV and PBEsol by 0.24 eV), and by 0.3 at most. In a change of those from one species or surface to another it missed by 0.23 eV, or 25% of the changes' mean size. That met our own marks. It had no case like this one, with such a species on this sort of substrate, so these values' errors may be larger. On the molecules by which we chose the PAW files, r²SCAN's shifts differed on average from those of all-electron PySCF, whose whole core relaxes, by 0.29 eV for S (6%; 6 molecules; 0.05 eV in the final-state part alone) and 0.04 eV for Ge (1%; 5 molecules; 0.10 eV in the final-state part alone). In tests on a few insulators and semiconductors, a line moved by 0.03 eV on average and 0.16 at most with the holes twice as far apart, at the same coverage (21 holes, in PBEsol); by 0.03 eV on average and 0.10 at most with a thicker slab (9 holes, in PBEsol); by 0.01 eV on average and 0.08 at most with a finer k-mesh (15 holes, in PBEsol); by 0.03 eV on average and 0.13 at most with a cutoff of 600 eV and exact projectors (9 holes, in r²SCAN). A line also depends on its structure: bonds 0.02 Å shorter moved one molecule's Hf 4f by 0.22 eV.", "substrate": {"about": "Its own lines are of a hole on one atom near the clean slab's middle, which is only 6 Å under its outermost atoms, moved by their initial-state shifts to the mean of that element's atoms there.", "binding_energy_eV": {"Ge 3d5/2": {"r²SCAN": 34.16, "HSE06": 34.25, "PBEsol": 34.18}}, "standard_deviation_of_those_atoms'_levels_in_r²SCAN_eV": {"Ge": 0.11}, "electronic_permittivity_in_the_slab's_middle_in_r²SCAN": 13.9}, "lines": [{"line": "S 2p3/2", "atom": "S1", "which_is": "S bonded to H and Ge", "atoms_like_it_with_itself": 4, "bond_lengths_ang": {"H": [1.35], "Ge": [2.24]}, "height_over_the_clean_face's_outermost_heavy_atom_ang": -0.1, "binding_energy_eV": {"r²SCAN": 167.14, "HSE06": 167.14, "PBEsol": 167.11}, "in_r²SCAN": {"bader_charge_without_and_with_the_hole_e": [-0.35, -0.25], "range_of_the_like_atoms'_initial-state_shifts_from_this_one_eV": [-0.07, 0.31], "correction_for_the_hole's_images_already_included_eV": 2.49}}, {"line": "Ge 3d5/2", "atom": "Ge2", "which_is": "Ge bonded to H and 3 Ge", "atoms_like_it_with_itself": 4, "bond_lengths_ang": {"H": [1.54], "Ge": [2.45, 2.45, 2.51]}, "height_over_the_clean_face's_outermost_heavy_atom_ang": -2.1, "binding_energy_eV": {"r²SCAN": 34.26, "HSE06": 34.35, "PBEsol": 34.26}, "shifts": [{"from": "the substrate's own line", "eV": {"r²SCAN": 0.1, "HSE06": 0.1, "PBEsol": 0.08}, "initial-state_part_in_r²SCAN_eV": -0.06, "final-state_part_in_r²SCAN_eV": 0.16}], "in_r²SCAN": {"bader_charge_without_and_with_the_hole_e": [0.3, -0.01], "range_of_the_like_atoms'_initial-state_shifts_from_this_one_eV": [-0.03, 0.02], "correction_for_the_hole's_images_already_included_eV": 2.27}}, {"line": "Ge 3d5/2", "atom": "Ge3", "which_is": "Ge bonded to S and 3 Ge", "atoms_like_it_with_itself": 4, "bond_lengths_ang": {"S": [2.24], "Ge": [2.45, 2.45, 2.51]}, "height_over_the_clean_face's_outermost_heavy_atom_ang": -2.1, "binding_energy_eV": {"r²SCAN": 34.52, "HSE06": 34.61, "PBEsol": 34.51}, "shifts": [{"from": "the substrate's own line", "eV": {"r²SCAN": 0.36, "HSE06": 0.36, "PBEsol": 0.33}, "initial-state_part_in_r²SCAN_eV": 0.2, "final-state_part_in_r²SCAN_eV": 0.16}], "in_r²SCAN": {"bader_charge_without_and_with_the_hole_e": [0.36, 0.04], "range_of_the_like_atoms'_initial-state_shifts_from_this_one_eV": [-0.02, 0.06], "correction_for_the_hole's_images_already_included_eV": 2.29}}, {"line": "Ge 3d5/2", "atom": "Ge4", "which_is": "Ge bonded to 4 Ge", "atoms_like_it_with_itself": 8, "bond_lengths_ang": {"Ge": [2.45, 2.45, 2.45, 2.47]}, "height_over_the_clean_face's_outermost_heavy_atom_ang": -3.4, "binding_energy_eV": {"r²SCAN": 34.12, "HSE06": 34.21, "PBEsol": 34.16}, "shifts": [{"from": "the substrate's own line", "eV": {"r²SCAN": -0.04, "HSE06": -0.03, "PBEsol": -0.03}, "initial-state_part_in_r²SCAN_eV": -0.07, "final-state_part_in_r²SCAN_eV": 0.03}], "in_r²SCAN": {"bader_charge_without_and_with_the_hole_e": [-0.02, -0.37], "correction_for_the_hole's_images_already_included_eV": 2.23}}], "agreement_of_the_functionals": {"shifts_whose_sign_they_agree_on": 1, "shifts_whose_sign_they_disagree_on": 0, "other_shifts_within_0.1_eV_of_zero_in_one_or_more": 2, "their_mean_span": "0.02 eV, or 13% of the shifts' mean size"}, "structure": {"about": "In Å, with z along the outward normal. The atoms with lines are numbered, and the slab's nearest atoms follow.", "cell_ang": [[11.313, 0.0, 0.0], [0.0, 11.313, 0.0], [0.0, 0.0, 22.0]], "atoms": ["S1 0.00 0.00 0.00", "Ge2 2.35 -2.51 -2.01", "Ge3 0.57 -0.73 -2.04", "Ge4 1.54 1.13 -3.29", "H -0.63 -1.14 0.36", "H 2.70 -2.87 -0.56", "Ge 2.88 -0.21 -4.83", "Ge 4.21 -1.54 -3.26", "Ge 1.38 -4.37 -3.27", "Ge -1.29 -1.70 -3.31", "Ge 3.40 2.11 -2.03", "Ge 0.04 2.63 -4.58"]}, "run_times": ["the ground state of a slab in VASP, in PBEsol and then r²SCAN, with its answer to a field (84 atoms): 1,058 s on 16 vCPUs (AMD EPYC).", "the ground state of a slab in VASP, in PBEsol and then r²SCAN and then HSE06 (84 atoms): 2,840 s on 16 vCPUs (AMD EPYC).", "a core hole of a slab in VASP, in PBEsol and then r²SCAN, 5 runs (84 atoms): 415 to 565 s each on 16 vCPUs (AMD EPYC, Intel Xeon).", "a core hole of a slab in VASP, in PBEsol and then r²SCAN and then HSE06, 5 runs (84 atoms): 1,252 to 1,997 s each on 16 vCPUs (AMD EPYC, Intel Xeon)."]}